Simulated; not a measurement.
{"material": "amorphous In₀.₇Sc₀.₃O₁.₂₉N₀.₁₄ on Si", "family": "amorphous insulators on silicon, germanium and other cubic channels", "design": {"channel": "Si", "host": "In", "guest": "Sc", "share": 0.3, "nitrogen": 0.1}, "what": "one periodic stack of amorphous In₀.₇Sc₀.₃O₁.₂₉N₀.₁₄ and Si(001), with two interfaces", "formula": "In37Sc16N9O82Si88", "method": "A stack is periodic, with two abrupt interfaces on Si(001), and has no native oxide, interlayer, hydrogen or fixed charge. The insulator has just enough extra anions to take the electrons of the faces' cut bonds. The insulator was melted and quenched between the faces by the learned potential PET-MAD, with every mass set to 25 u, under restraints that keep the channel whole, its back bonds free of anions, the anions apart and the film unpolarised. Then r²SCAN relaxed it for up to about eight steps at one k-point, with the channel's inner planes held, and lined up the two sides by the potentials at their atoms. The insulator's edges are medians over 6 cells of the glass alone, which PET-MAD quenched and r²SCAN relaxed. They are from PBE0 with 1/ε∞ of exact exchange, in one snapshot of PET-MAD's zero-point and 300 K vibrations. The channel's edges are HSE06's at r²SCAN's lattice, with the valence edge raised as spin–orbit coupling raises r²SCAN's. The code is our DFT code, but for the channel's lattice and spin–orbit shift and the glass's ε∞, which are VASP's.", "check_against_measurements": {"summary": "This method failed its check, against internal photoemission from one group on 12 channels and photoemission from seven groups on silicon. Between channels, a change in the insulator's conduction edge over the channel's valence edge was 0.68 eV off (root mean square), where 0.5 was allowed and predicting no change gives 0.70. A change of insulator was 0.69 eV off for electrons, against 0.64, and 0.87 for holes, against 0.92. Without silica, both were about twice as far off as predicting no change. Against internal photoemission, the conduction edges of insulators other than silica lay 0.5 eV too low on silicon, on average, and 0.5 eV too high on germanium. Barriers for holes were 0.7 eV too high on average, and Al₂O₃'s and HfO₂'s on silicon 0.9 to 2.3 eV too high. Nine of the alloy channels weren't compared, SiGe among them. The channel's gap, which the barrier for electrons subtracts, is unchecked, as are the density, the permittivity and the bonds.", "properties": {}}, "caveats": ["The potential feels no long-range field, and it sets where the ions near the interface end up, and so the interface's dipole. Melting eight pairs again in r²SCAN moved their mean barriers by up to 0.7 eV, and the standard errors leave that out.", "A stack has a gap if r²SCAN gives it over 0.3 eV at its one k-point. The others are averaged in, and the mean is unsound if they are the majority.", "By our own rule, a cell is partly crystallised if its cations' strongest Bragg peak is over half a perfect crystal's. Glassy ones have 0.15 to 0.4 of it, and some lie between.", "The hybrid's gaps of these glasses can miss those of real films by about 2 eV either way. Silica's is 9.9 eV against a measured 8.9 (Afanas'ev and Stesmans, 2000)."], "this_stack": {"electron_barrier_ev": null, "hole_barrier_ev": null, "r2scan_gap_at_one_k_point_ev": 0.033}, "mean_of_all_stacks": {"electron_barrier_ev": null, "hole_barrier_ev": null, "percent_with_a_gap": 20.0}, "partly_crystallised": false, "strongest_bragg_peak_of_the_cations": 0.292, "mean_atom_of_the_channel_faces": {"bonds_to_insulator_anions": 2.062, "bonds_to_insulator_cations": 0.0, "bonds_along_the_face": 0.0, "share_with_under_four_bonds": 0.0}, "largest_force_left_ev_angstrom": 0.154, "quench_ps": 13.8, "structure_from_learned_potential": {"lattice_angstrom": [[10.88, 0.0, 0.0], [0.0, 10.88, 0.0], [0.0, 0.0, 33.024]], "sites_fractional": [["Si", 0.9986, 0.0229, 0.4104], ["Si", 0.2176, 0.2172, 0.4109], ["Si", 0.9961, 0.4678, 0.4089], ["Si", 0.2573, 0.7851, 0.4161], ["Si", 0.4744, 0.9847, 0.4148], ["Si", 0.7707, 0.2888, 0.4086], ["Si", 0.5116, 0.5207, 0.4223], ["Si", 0.7575, 0.6917, 0.4249], ["Si", 0.1283, 0.3624, 0.3673], ["Si", 0.3714, 0.1232, 0.372], ["Si", 0.115, 0.8781, 0.3717], ["Si", 0.3717, 0.6303, 0.378], ["Si", 0.6177, 0.3914, 0.3723], ["Si", 0.868, 0.1353, 0.3686], ["Si", 0.6205, 0.8833, 0.3742], ["Si", 0.8774, 0.6122, 0.372], ["Si", 0.9981, 0.2485, 0.3269], ["Si", 0.2474, 0.9984, 0.3298], ["Si", 0.9971, 0.7468, 0.3309], ["Si", 0.254, 0.503, 0.3319], ["Si", 0.5, 0.2515, 0.3318], ["Si", 0.7464, 0.0012, 0.3299], ["Si", 0.4991, 0.7473, 0.3325], ["Si", 0.748, 0.5002, 0.3289], ["Si", 0.125, 0.125, 0.2883], ["Si", 0.375, 0.375, 0.2883], ["Si", 0.125, 0.625, 0.2883], ["Si", 0.375, 0.875, 0.2883], ["Si", 0.625, 0.125, 0.2883], ["Si", 0.875, 0.375, 0.2883], ["Si", 0.625, 0.625, 0.2883], ["Si", 0.875, 0.875, 0.2883], ["Si", 0.0, 0.0, 0.2471], ["Si", 0.25, 0.25, 0.2471], ["Si", 0.0, 0.5, 0.2471], ["Si", 0.25, 0.75, 0.2471], ["Si", 0.5, 0.0, 0.2471], ["Si", 0.75, 0.25, 0.2471], ["Si", 0.5, 0.5, 0.2471], ["Si", 0.75, 0.75, 0.2471], ["Si", 0.125, 0.375, 0.2059], ["Si", 0.375, 0.125, 0.2059], ["Si", 0.125, 0.875, 0.2059], ["Si", 0.375, 0.625, 0.2059], ["Si", 0.625, 0.375, 0.2059], ["Si", 0.875, 0.125, 0.2059], ["Si", 0.625, 0.875, 0.2059], ["Si", 0.875, 0.625, 0.2059], ["Si", 0.0, 0.25, 0.1647], ["Si", 0.25, 0.0, 0.1647], ["Si", 0.0, 0.75, 0.1647], ["Si", 0.25, 0.5, 0.1647], ["Si", 0.5, 0.25, 0.1647], ["Si", 0.75, 0.0, 0.1647], ["Si", 0.5, 0.75, 0.1647], ["Si", 0.75, 0.5, 0.1647], ["Si", 0.125, 0.125, 0.1235], ["Si", 0.375, 0.375, 0.1235], ["Si", 0.125, 0.625, 0.1235], ["Si", 0.375, 0.875, 0.1235], ["Si", 0.625, 0.125, 0.1235], ["Si", 0.875, 0.375, 0.1235], ["Si", 0.625, 0.625, 0.1235], ["Si", 0.875, 0.875, 0.1235], ["Si", 0.0006, 0.0028, 0.0801], ["Si", 0.2498, 0.2514, 0.0824], ["Si", 0.0029, 0.5, 0.0818], ["Si", 0.2469, 0.7519, 0.0801], ["Si", 0.5042, 0.9991, 0.0836], ["Si", 0.7472, 0.25, 0.0796], ["Si", 0.5062, 0.4994, 0.0788], ["Si", 0.7562, 0.741, 0.0823], ["Si", 0.1273, 0.3775, 0.0403], ["Si", 0.3858, 0.1321, 0.0436], ["Si", 0.1254, 0.8809, 0.0362], ["Si", 0.3787, 0.6309, 0.0391], ["Si", 0.6367, 0.3784, 0.0328], ["Si", 0.8728, 0.1254, 0.0381], ["Si", 0.6264, 0.8663, 0.0452], ["Si", 0.8864, 0.6243, 0.0383], ["Si", 0.9933, 0.2665, 0.997], ["Si", 0.2884, 0.989, 0.0024], ["Si", 0.9801, 0.7744, 0.9934], ["Si", 0.267, 0.4929, 0.9985], ["Si", 0.4765, 0.272, 0.9957], ["Si", 0.7542, 0.973, 0.0014], ["Si", 0.4914, 0.7717, 0.9976], ["Si", 0.8012, 0.48, 0.9905], ["In", 0.3435, 0.3922, 0.9183], ["O", 0.5155, 0.4188, 0.5933], ["O", 0.9326, 0.3299, 0.8358], ["O", 0.495, 0.4993, 0.908], ["O", 0.6324, 0.6107, 0.4336], ["Sc", 0.667, 0.4449, 0.897], ["O", 0.5483, 0.8444, 0.7387], ["O", 0.0036, 0.0392, 0.7411], ["N", 0.9639, 0.5671, 0.6951], ["O", 0.3669, 0.8846, 0.4265], ["Sc", 0.3047, 0.9055, 0.8649], ["In", 0.1554, 0.0126, 0.7801], ["In", 0.5859, 0.695, 0.7814], ["O", 0.4363, 0.3249, 0.7742], ["O", 0.5134, 0.0442, 0.8079], ["O", 0.0776, 0.5215, 0.4466], ["O", 0.6918, 0.65, 0.6757], ["O", 0.4095, 0.616, 0.7848], ["In", 0.7515, 0.604, 0.5298], ["O", 0.724, 0.814, 0.8055], ["In", 0.4772, 0.6874, 0.8942], ["O", 0.1469, 0.9148, 0.8988], ["O", 0.917, 0.054, 0.9011], ["O", 0.8446, 0.869, 0.7216], ["O", 0.7462, 0.5506, 0.9505], ["O", 0.7679, 0.9372, 0.5152], ["O", 0.4818, 0.7144, 0.6128], ["In", 0.4652, 0.4684, 0.8222], ["O", 0.1121, 0.115, 0.423], ["O", 0.7002, 0.2349, 0.4479], ["In", 0.9136, 0.3417, 0.5042], ["Sc", 0.9481, 0.9698, 0.5142], ["O", 0.6178, 0.3548, 0.8391], ["O", 0.6844, 0.9933, 0.6601], ["Sc", 0.024, 0.6669, 0.4839], ["N", 0.8535, 0.8624, 0.981], ["Sc", 0.9727, 0.8838, 0.8826], ["O", 0.4855, 0.2286, 0.9483], ["O", 0.3001, 0.0816, 0.7394], ["O", 0.0331, 0.7182, 0.9512], ["N", 0.6523, 0.0218, 0.9657], ["In", 0.2425, 0.6894, 0.8007], ["O", 0.2858, 0.6962, 0.8686], ["O", 0.6834, 0.3792, 0.6788], ["O", 0.0528, 0.8151, 0.5253], ["In", 0.5661, 0.3256, 0.4938], ["In", 0.0983, 0.5053, 0.5637], ["Sc", 0.7146, 0.1905, 0.6707], ["In", 0.0014, 0.2353, 0.7275], ["O", 0.8537, 0.5874, 0.7904], ["O", 0.2091, 0.5933, 0.5195], ["O", 0.068, 0.1851, 0.965], ["In", 0.7531, 0.1214, 0.9249], ["O", 0.1241, 0.2078, 0.7894], ["In", 0.3644, 0.3052, 0.5873], ["O", 0.0082, 0.964, 0.8231], ["O", 0.8887, 0.1591, 0.6812], ["In", 0.0148, 0.5418, 0.7599], ["N", 0.7289, 0.4079, 0.5205], ["O", 0.7039, 0.1916, 0.6088], ["In", 0.9387, 0.1426, 0.8438], ["N", 0.4495, 0.4577, 0.4647], ["In", 0.5151, 0.0318, 0.6314], ["O", 0.1049, 0.7195, 0.7571], ["In", 0.2528, 0.0889, 0.6758], ["Sc", 0.7322, 0.0633, 0.4728], ["O", 0.4249, 0.4636, 0.6786], ["In", 0.5719, 0.779, 0.5565], ["O", 0.8891, 0.3717, 0.4302], ["O", 0.2885, 0.0598, 0.9592], ["O", 0.5623, 0.1678, 0.7093], ["O", 0.4854, 0.8764, 0.8789], ["O", 0.8813, 0.1506, 0.5141], ["In", 0.5576, 0.55, 0.6386], ["O", 0.3379, 0.0793, 0.8836], ["In", 0.7804, 0.4123, 0.8088], ["In", 0.6779, 0.832, 0.6932], ["O", 0.1903, 0.758, 0.4592], ["O", 0.6367, 0.5042, 0.7579], ["O", 0.0011, 0.7119, 0.8617], ["In", 0.0721, 0.7391, 0.694], ["Sc", 0.0359, 0.8313, 0.5933], ["O", 0.228, 0.6575, 0.6674], ["In", 0.2509, 0.7811, 0.5246], ["O", 0.934, 0.8109, 0.6481], ["N", 0.3429, 0.3456, 0.8552], ["Sc", 0.3247, 0.7841, 0.6357], ["N", 0.1755, 0.2854, 0.697], ["In", 0.6939, 0.3613, 0.5815], ["O", 0.7414, 0.5404, 0.6018], ["In", 0.4729, 0.0496, 0.5216], ["Sc", 0.6403, 0.9529, 0.8452], ["Sc", 0.9396, 0.9793, 0.682], ["O", 0.5408, 0.0263, 0.4572], ["O", 0.77, 0.2981, 0.9085], ["O", 0.3872, 0.9354, 0.665], ["O", 0.174, 0.4736, 0.7872], ["Sc", 0.1288, 0.6473, 0.9036], ["O", 0.2697, 0.8839, 0.8058], ["Sc", 0.8213, 0.6783, 0.8446], ["In", 0.2509, 0.4361, 0.4812], ["O", 0.2212, 0.4201, 0.6053], ["In", 0.2623, 0.2943, 0.7547], ["O", 0.4197, 0.8647, 0.5231], ["O", 0.0898, 0.2188, 0.8803], ["O", 0.1205, 0.9441, 0.6698], ["O", 0.3671, 0.3791, 0.987], ["In", 0.2298, 0.4603, 0.6677], ["N", 0.547, 0.7338, 0.9523], ["O", 0.5805, 0.9715, 0.5754], ["O", 0.1012, 0.4754, 0.8871], ["O", 0.02, 0.6425, 0.5983], ["O", 0.4104, 0.2324, 0.5306], ["O", 0.7801, 0.8226, 0.8852], ["O", 0.921, 0.9864, 0.4507], ["In", 0.1464, 0.3523, 0.8386], ["O", 0.7128, 0.8288, 0.4107], ["O", 0.5937, 0.6221, 0.8436], ["N", 0.9144, 0.3827, 0.9732], ["In", 0.8736, 0.6222, 0.6389], ["O", 0.8847, 0.3684, 0.7516], ["O", 0.8437, 0.6932, 0.4648], ["O", 0.6392, 0.1481, 0.52], ["O", 0.8149, 0.5168, 0.8719], ["In", 0.7334, 0.7555, 0.9438], ["In", 0.7834, 0.5071, 0.7157], ["O", 0.5978, 0.0952, 0.8845], ["O", 0.778, 0.0637, 0.8179], ["O", 0.9406, 0.5516, 0.5233], ["In", 0.4849, 0.028, 0.7467], ["In", 0.8614, 0.9357, 0.7796], ["O", 0.9262, 0.9764, 0.5767], ["Sc", 0.477, 0.0396, 0.931], ["O", 0.3692, 0.1583, 0.6274], ["O", 0.266, 0.2718, 0.4522], ["In", 0.4674, 0.1918, 0.8462], ["Sc", 0.1493, 0.094, 0.9194], ["O", 0.2225, 0.8268, 0.588], ["O", 0.3925, 0.8855, 0.9888], ["In", 0.943, 0.3844, 0.9053], ["In", 0.5316, 0.3665, 0.721], ["O", 0.2402, 0.534, 0.9514], ["Sc", 0.7563, 0.0609, 0.5642], ["O", 0.1017, 0.3588, 0.5211]]}, "structure_after_r2scan": {"lattice_angstrom": [[10.88, 0.0, 0.0], [0.0, 10.88, 0.0], [0.0, 0.0, 33.024]], "sites_fractional": [["Si", 0.9992, 0.0241, 0.4104], ["Si", 0.2175, 0.2172, 0.4111], ["Si", 0.995, 0.4669, 0.4087], ["Si", 0.2579, 0.7846, 0.4155], ["Si", 0.4739, 0.9823, 0.4143], ["Si", 0.7713, 0.2869, 0.4083], ["Si", 0.5121, 0.5186, 0.4216], ["Si", 0.7565, 0.6893, 0.4248], ["Si", 0.1285, 0.3628, 0.3676], ["Si", 0.3715, 0.1233, 0.3724], ["Si", 0.1149, 0.8788, 0.3717], ["Si", 0.3718, 0.6297, 0.378], ["Si", 0.618, 0.3896, 0.3722], ["Si", 0.8683, 0.1344, 0.3683], ["Si", 0.6211, 0.8828, 0.3741], ["Si", 0.8779, 0.6124, 0.3719], ["Si", 0.9986, 0.2486, 0.3269], ["Si", 0.2478, 0.9986, 0.3299], ["Si", 0.9976, 0.7472, 0.3308], ["Si", 0.254, 0.5027, 0.3317], ["Si", 0.4998, 0.2506, 0.3316], ["Si", 0.7463, 0.9999, 0.3298], ["Si", 0.5, 0.7479, 0.3325], ["Si", 0.7481, 0.4997, 0.3289], ["Si", 0.125, 0.125, 0.2883], ["Si", 0.375, 0.375, 0.2883], ["Si", 0.125, 0.625, 0.2883], ["Si", 0.375, 0.875, 0.2883], ["Si", 0.625, 0.125, 0.2883], ["Si", 0.875, 0.375, 0.2883], ["Si", 0.625, 0.625, 0.2883], ["Si", 0.875, 0.875, 0.2883], ["Si", 0.0, 0.0, 0.2471], ["Si", 0.25, 0.25, 0.2471], ["Si", 0.0, 0.5, 0.2471], ["Si", 0.25, 0.75, 0.2471], ["Si", 0.5, 0.0, 0.2471], ["Si", 0.75, 0.25, 0.2471], ["Si", 0.5, 0.5, 0.2471], ["Si", 0.75, 0.75, 0.2471], ["Si", 0.125, 0.375, 0.2059], ["Si", 0.375, 0.125, 0.2059], ["Si", 0.125, 0.875, 0.2059], ["Si", 0.375, 0.625, 0.2059], ["Si", 0.625, 0.375, 0.2059], ["Si", 0.875, 0.125, 0.2059], ["Si", 0.625, 0.875, 0.2059], ["Si", 0.875, 0.625, 0.2059], ["Si", 0.0, 0.25, 0.1647], ["Si", 0.25, 0.0, 0.1647], ["Si", 0.0, 0.75, 0.1647], ["Si", 0.25, 0.5, 0.1647], ["Si", 0.5, 0.25, 0.1647], ["Si", 0.75, 0.0, 0.1647], ["Si", 0.5, 0.75, 0.1647], ["Si", 0.75, 0.5, 0.1647], ["Si", 0.125, 0.125, 0.1235], ["Si", 0.375, 0.375, 0.1235], ["Si", 0.125, 0.625, 0.1235], ["Si", 0.375, 0.875, 0.1235], ["Si", 0.625, 0.125, 0.1235], ["Si", 0.875, 0.375, 0.1235], ["Si", 0.625, 0.625, 0.1235], ["Si", 0.875, 0.875, 0.1235], ["Si", 0.9984, 0.0033, 0.0809], ["Si", 0.2501, 0.2509, 0.0828], ["Si", 0.0024, 0.4996, 0.0821], ["Si", 0.2457, 0.7516, 0.081], ["Si", 0.5044, 0.999, 0.0839], ["Si", 0.7477, 0.249, 0.0796], ["Si", 0.5063, 0.4964, 0.0797], ["Si", 0.7563, 0.7402, 0.0826], ["Si", 0.1244, 0.3743, 0.0412], ["Si", 0.384, 0.1303, 0.044], ["Si", 0.1211, 0.8811, 0.0379], ["Si", 0.3751, 0.6246, 0.0415], ["Si", 0.6355, 0.3758, 0.0331], ["Si", 0.871, 0.1228, 0.038], ["Si", 0.6256, 0.8644, 0.0458], ["Si", 0.8831, 0.6208, 0.0382], ["Si", 0.994, 0.2628, 0.9977], ["Si", 0.2847, 0.9858, 0.0045], ["Si", 0.9764, 0.7742, 0.9964], ["Si", 0.2636, 0.4883, 0.0002], ["Si", 0.4743, 0.2686, 0.9965], ["Si", 0.7499, 0.9726, 0.0014], ["Si", 0.4843, 0.7655, 0.0014], ["Si", 0.7982, 0.4742, 0.9913], ["In", 0.3456, 0.3881, 0.92], ["O", 0.5133, 0.4121, 0.5932], ["O", 0.9272, 0.3183, 0.8351], ["O", 0.4918, 0.4999, 0.9097], ["O", 0.6327, 0.6074, 0.4342], ["Sc", 0.6633, 0.4475, 0.8963], ["O", 0.5582, 0.8432, 0.7396], ["O", 0.0293, 0.0468, 0.7309], ["N", 0.9622, 0.5664, 0.6944], ["O", 0.3664, 0.8837, 0.4274], ["Sc", 0.2895, 0.9037, 0.8663], ["In", 0.1551, 0.0098, 0.7774], ["In", 0.5861, 0.692, 0.783], ["O", 0.4334, 0.3281, 0.7747], ["O", 0.504, 0.042, 0.8085], ["O", 0.0748, 0.5198, 0.447], ["O", 0.6931, 0.6498, 0.6748], ["O", 0.4076, 0.619, 0.7857], ["In", 0.7502, 0.6013, 0.5271], ["O", 0.7196, 0.8115, 0.8093], ["In", 0.4698, 0.6889, 0.8962], ["O", 0.1333, 0.9262, 0.9004], ["O", 0.8981, 0.0457, 0.902], ["O", 0.8425, 0.8843, 0.7222], ["O", 0.7428, 0.546, 0.9513], ["O", 0.7707, 0.9358, 0.515], ["O", 0.4858, 0.7066, 0.6108], ["In", 0.457, 0.4706, 0.8237], ["O", 0.1114, 0.1159, 0.4238], ["O", 0.7007, 0.2315, 0.4475], ["In", 0.9136, 0.3405, 0.504], ["Sc", 0.9508, 0.9701, 0.5143], ["O", 0.6127, 0.3579, 0.839], ["O", 0.6787, 0.996, 0.6603], ["Sc", 0.0235, 0.6659, 0.4843], ["N", 0.8527, 0.8636, 0.9793], ["Sc", 0.9544, 0.8671, 0.9085], ["O", 0.4804, 0.2282, 0.9484], ["O", 0.3065, 0.0713, 0.7361], ["O", 0.0313, 0.7297, 0.9523], ["N", 0.644, 0.0206, 0.9666], ["In", 0.2369, 0.6885, 0.8003], ["O", 0.2791, 0.7, 0.8718], ["O", 0.682, 0.3811, 0.6785], ["O", 0.054, 0.8168, 0.5246], ["In", 0.5644, 0.3195, 0.4916], ["In", 0.0979, 0.5074, 0.564], ["Sc", 0.7104, 0.1916, 0.67], ["In", 0.0035, 0.242, 0.7241], ["O", 0.8528, 0.5927, 0.7922], ["O", 0.2075, 0.5924, 0.5189], ["O", 0.0746, 0.1842, 0.9663], ["In", 0.7397, 0.1253, 0.9257], ["O", 0.1377, 0.2111, 0.7886], ["In", 0.3612, 0.3001, 0.5856], ["O", 0.0057, 0.9744, 0.8154], ["O", 0.8839, 0.1633, 0.6796], ["In", 0.0113, 0.5497, 0.7602], ["N", 0.7276, 0.4059, 0.5184], ["O", 0.7012, 0.1899, 0.6077], ["In", 0.9329, 0.1299, 0.8458], ["N", 0.449, 0.4549, 0.464], ["In", 0.5138, 0.026, 0.6289], ["O", 0.1023, 0.728, 0.7543], ["In", 0.2497, 0.0764, 0.6723], ["Sc", 0.7332, 0.0588, 0.4718], ["O", 0.4285, 0.4655, 0.679], ["In", 0.5704, 0.7727, 0.5551], ["O", 0.8884, 0.3705, 0.4302], ["O", 0.2932, 0.0463, 0.9595], ["O", 0.5656, 0.1722, 0.7118], ["O", 0.4734, 0.881, 0.8827], ["O", 0.8813, 0.1506, 0.5156], ["In", 0.5622, 0.5428, 0.6383], ["O", 0.3289, 0.0816, 0.8836], ["In", 0.7817, 0.4144, 0.8101], ["In", 0.6827, 0.8316, 0.6921], ["O", 0.1892, 0.7556, 0.4584], ["O", 0.6388, 0.5059, 0.7582], ["O", 0.9945, 0.7246, 0.8701], ["In", 0.0711, 0.7365, 0.6916], ["Sc", 0.0411, 0.8386, 0.5965], ["O", 0.2285, 0.6544, 0.6663], ["In", 0.2499, 0.7804, 0.5229], ["O", 0.9222, 0.8112, 0.6487], ["N", 0.3375, 0.3462, 0.8568], ["Sc", 0.3279, 0.7751, 0.6335], ["N", 0.1795, 0.2828, 0.694], ["In", 0.6897, 0.3569, 0.5788], ["O", 0.7423, 0.5325, 0.6014], ["In", 0.4757, 0.0443, 0.5208], ["Sc", 0.6302, 0.9539, 0.8459], ["Sc", 0.9402, 0.9848, 0.6805], ["O", 0.5406, 0.0249, 0.4569], ["O", 0.7635, 0.2996, 0.9088], ["O", 0.387, 0.9267, 0.6624], ["O", 0.1612, 0.5009, 0.7952], ["Sc", 0.1273, 0.6405, 0.9052], ["O", 0.2637, 0.8809, 0.8068], ["Sc", 0.8256, 0.6833, 0.8483], ["In", 0.2492, 0.4364, 0.4803], ["O", 0.2227, 0.4195, 0.6041], ["In", 0.2746, 0.2697, 0.7498], ["O", 0.4204, 0.8604, 0.5224], ["O", 0.0796, 0.2205, 0.8821], ["O", 0.116, 0.9359, 0.6584], ["O", 0.3648, 0.3763, 0.9886], ["In", 0.2357, 0.458, 0.6667], ["N", 0.535, 0.7318, 0.9551], ["O", 0.5852, 0.9626, 0.5744], ["O", 0.0926, 0.4746, 0.8867], ["O", 0.0227, 0.647, 0.5993], ["O", 0.4106, 0.2251, 0.5298], ["O", 0.7688, 0.8109, 0.8912], ["O", 0.9209, 0.9878, 0.4509], ["In", 0.1417, 0.3503, 0.8378], ["O", 0.7105, 0.827, 0.4113], ["O", 0.584, 0.6222, 0.8459], ["N", 0.9108, 0.3765, 0.974], ["In", 0.8717, 0.6213, 0.6376], ["O", 0.8888, 0.3722, 0.7512], ["O", 0.8401, 0.6901, 0.4657], ["O", 0.6407, 0.1448, 0.5194], ["O", 0.8141, 0.5147, 0.8712], ["In", 0.7206, 0.7455, 0.949], ["In", 0.7837, 0.5067, 0.7155], ["O", 0.5894, 0.0964, 0.8846], ["O", 0.7665, 0.0595, 0.8193], ["O", 0.9397, 0.5538, 0.5245], ["In", 0.4929, 0.0251, 0.7465], ["In", 0.8515, 0.9308, 0.7816], ["O", 0.9279, 0.9762, 0.5767], ["Sc", 0.4722, 0.0332, 0.9303], ["O", 0.3694, 0.1523, 0.6256], ["O", 0.2652, 0.2704, 0.453], ["In", 0.4613, 0.1936, 0.8461], ["Sc", 0.1587, 0.0988, 0.9191], ["O", 0.2274, 0.8207, 0.586], ["O", 0.3792, 0.872, 0.996], ["In", 0.9416, 0.3736, 0.9056], ["In", 0.5337, 0.3701, 0.7224], ["O", 0.2339, 0.5293, 0.9532], ["Sc", 0.7585, 0.0599, 0.5634], ["O", 0.0993, 0.3595, 0.5213]]}, "definitions": "The barrier for holes is the channel's valence edge less the insulator's, and that for electrons is the insulator's conduction edge less the channel's. By our own rule, the glass's valence edge passes over one filled level for every 20 anions, which in oxides usually puts it 0.2 to 0.7 eV under the highest, and with nitrogen can put it further. Its conduction edge passes over up to as many empty levels that are spread over fewer than ten atoms.", "notes_on_the_results": {"why_null": "Most of this design's stacks have no gap, so charge can cross their interfaces and pin the line-up. The mean barriers are left null, as are those of each stack with no gap."}, "run_times": ["r²SCAN and HSE06 on the channel's crystal in our DFT code (8 atoms): 26 s on 16 vCPUs (Intel Xeon).", "melt, quench and vibrations of the glass with PET-MAD, 6 runs (114 atoms): 2,376 to 3,893 s each on 4 vCPUs (AMD EPYC).", "r²SCAN relaxation of the glass in our DFT code, 6 runs (114 atoms): 214 to 729 s each on 16 vCPUs (AMD EPYC, Intel Xeon).", "levels of the glass in our DFT code, once with HSE06 and twice with dielectric-dependent PBE0, 6 runs (114 atoms): 359 to 646 s each on 16 vCPUs (AMD EPYC).", "melt and quench of the insulator on the channel with PET-MAD, 10 runs (232 atoms): 570 to 1,318 s each on 16 vCPUs (AMD EPYC, Intel Xeon).", "r²SCAN relaxation of the stack in our DFT code, 10 runs (232 atoms): 145 to 749 s each on 16 vCPUs (AMD EPYC, Intel Xeon)."]}